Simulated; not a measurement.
{"series": "Core levels of the products of the adsorption of HBr on Si(100)", "what_changes": "how the surface is ended", "about": "These values are gathered from the members' own records, and the series may have further members that aren't given here. A pair of members is compared in the methods that have both. The methods disagree on it if two put it in opposite orders, each by more than any stated margin, and it's otherwise too close to tell if one is within that margin. Signs are counted likewise. A percentage is null where the mean size is within the margin. Agreement between methods doesn't show that they're right.", "quantities": [{"quantity": "Br 3d5/2 binding energy from the clean face's vacuum level, in eV", "methods_and_checks": ["Plane-wave PAW DFT in VASP 6.6.1, as the difference of total energies with and without a core hole, corrected on a surface for the hole's periodic images. Each functional takes the same structure, which r²SCAN+rVV10 in our DFT code relaxed, mostly from a learned potential's proposal. Each element's binding energies are tied to one measured line, so the functionals' agreement on their size shows little, and it's their changes between members that test them. The runs have a frozen core, and on our test molecules r²SCAN's 2p shifts of Al, Si, P and S were on average 6 to 7% larger than all-electron PySCF's, by up to 0.6 eV, and some metals' were off by as large a share or more. A small shift whose initial- and final-state parts nearly cancel can be off by a larger one. A member with unlike atoms of an element gives the sort that its note names. Unless the quantity names an element, that atom can be of another element from one member to the next, as the one that binds comes first. Outside metals each face has its own zero, its vacuum level, so a change of binding energy between faces includes that of their potentials, and spectra wouldn't show it as it stands. Members can differ in their site and coverage, and their own records have the known errors."], "members": [{"member": "bare Si(100), with buckled dimers (p(2×2))", "note": "3d5/2 of Br, bonded to Si of the surface; its sort is unchecked against measurements", "r²SCAN": 74.17, "HSE06": 74.13, "PBEsol": 74.14}, {"member": "Si(100)-(2×1), with one NH₂ and one H on each dimer, and every NH₂ on the same side of the row", "note": "3d5/2 of Br (which has no bond to the surface); its sort is unchecked against measurements", "r²SCAN": 71.45, "HSE06": 71.42, "PBEsol": 71.59}, {"member": "Si(100)-(2×1), with one OH and one H on each dimer, and every OH on the same side of the row", "note": "3d5/2 of Br in HBr, bonded to H; its sort is unchecked against measurements", "r²SCAN": 72.8, "HSE06": 72.77, "PBEsol": 72.87}], "agreement": {"margin": 0.1, "all methods": {"on_each_member's_sign": {"agree": 3, "disagree": 0}, "on_each_pair's_order": {"agree": 3, "disagree": 0}}, "HSE06 against r²SCAN": {"on_each_member's_sign": {"agree": 3, "disagree": 0}, "on_each_pair's_order": {"agree": 3, "disagree": 0}, "mean_difference": -0.0333, "mean_absolute_difference_as_percent_of_the_mean_size": 0.0, "mean_absolute_difference_in_changes_between_members_as_percent_of_their_mean_size": 0.4}, "PBEsol against r²SCAN": {"on_each_member's_sign": {"agree": 3, "disagree": 0}, "on_each_pair's_order": {"agree": 3, "disagree": 0}, "mean_difference": 0.06, "mean_absolute_difference_as_percent_of_the_mean_size": 0.1, "mean_absolute_difference_in_changes_between_members_as_percent_of_their_mean_size": 6.3}}}, {"quantity": "shift from free HBr's Br bonded to H, in eV", "methods_and_checks": ["Plane-wave PAW DFT in VASP 6.6.1, as the difference of total energies with and without a core hole, corrected on a surface for the hole's periodic images. Each functional takes the same structure, which r²SCAN+rVV10 in our DFT code relaxed, mostly from a learned potential's proposal. Each element's binding energies are tied to one measured line, so the functionals' agreement on their size shows little, and it's their changes between members that test them. The runs have a frozen core, and on our test molecules r²SCAN's 2p shifts of Al, Si, P and S were on average 6 to 7% larger than all-electron PySCF's, by up to 0.6 eV, and some metals' were off by as large a share or more. A small shift whose initial- and final-state parts nearly cancel can be off by a larger one. A member with unlike atoms of an element gives the sort that its note names. Unless the quantity names an element, that atom can be of another element from one member to the next, as the one that binds comes first. Outside metals each face has its own zero, its vacuum level, so a change of binding energy between faces includes that of their potentials, and spectra wouldn't show it as it stands. Members can differ in their site and coverage, and their own records have the known errors."], "members": [{"member": "bare Si(100), with buckled dimers (p(2×2))", "note": "3d5/2 of Br, bonded to Si of the surface; counted from free HBr's Br bonded to H; its sort is unchecked against measurements", "r²SCAN": -3.19, "HSE06": -3.23, "PBEsol": -3.22}, {"member": "Si(100)-(2×1), with one NH₂ and one H on each dimer, and every NH₂ on the same side of the row", "note": "3d5/2 of Br (which has no bond to the surface); counted from free HBr's Br bonded to H; its sort is unchecked against measurements", "r²SCAN": -5.91, "HSE06": -5.94, "PBEsol": -5.77}, {"member": "Si(100)-(2×1), with one OH and one H on each dimer, and every OH on the same side of the row", "note": "3d5/2 of Br in HBr, bonded to H; counted from free HBr's Br bonded to H; its sort is unchecked against measurements", "r²SCAN": -4.56, "HSE06": -4.59, "PBEsol": -4.49}], "agreement": {"margin": 0.1, "all methods": {"on_each_member's_sign": {"agree": 3, "disagree": 0}, "on_each_pair's_order": {"agree": 3, "disagree": 0}}, "HSE06 against r²SCAN": {"on_each_member's_sign": {"agree": 3, "disagree": 0}, "on_each_pair's_order": {"agree": 3, "disagree": 0}, "mean_difference": -0.0333, "mean_absolute_difference_as_percent_of_the_mean_size": 0.7, "mean_absolute_difference_in_changes_between_members_as_percent_of_their_mean_size": 0.4}, "PBEsol against r²SCAN": {"on_each_member's_sign": {"agree": 3, "disagree": 0}, "on_each_pair's_order": {"agree": 3, "disagree": 0}, "mean_difference": 0.06, "mean_absolute_difference_as_percent_of_the_mean_size": 1.8, "mean_absolute_difference_in_changes_between_members_as_percent_of_their_mean_size": 6.3}}}]}